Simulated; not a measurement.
{"film": "amorphous In–Ga–Zn oxide (In:Ga:Zn = 2:2:1)", "defect": "one added H", "method": "Plane-wave PAW DFT in VASP 6.6.1, with the potentials In_d, Ga_d_GW, Zn, O and H, at 450 eV, in a periodic amorphous cell of about 72 metal atoms, made self-consistent at the one k-point (¼, ¼, ¼). Each run begins with a rough one in PBEsol, which in a charged cell gives a BRMIX warning, as it starts from neutral atoms. Every run is a single point at a structure that r²SCAN relaxed in our DFT code, in a cell that a learned potential had quenched. A defect's structure is a minimum from a search about one site. It needn't be the lowest there, nor its charge the stable one. The cell has one defect for about 100 O, and a uniform background cancels any charge. Its O are matched to the perfect film's by the least movement, which also names any vacant site, and a distance from the defect is from the nearest of that site and its H. r²SCAN and LAK are meta-GGAs, and HSE06 is a screened hybrid. A shift is a core electron's binding energy, as XPS sees it, less its element's mean in the perfect cell. An initial-state shift has no hole, and is that of the depth of r²SCAN's 1s level, for the metals too. A shift with the hole comes from the cost in total energy of taking an electron from one atom's O 1s, In 3d, Ga 2p or Zn 2p shell and out of the cell, while the valence electrons relax, without spin, and the atoms and the other core electrons are held. That cost less the 1s level's depth is set against its mean over eight O, or two atoms of that metal, drawn at random from the perfect cell, and the difference is added to the initial-state shift. A defect's cell is aligned with the perfect one on the levels of the half of the atoms that lie furthest from the defect. The atoms described are any hydroxyl's O, the nearest metal to any H on metal and, where electrons are trapped, the nearby metal or pair of metals whose spheres gain most s electrons in r²SCAN. Beside an H, those must also match the metals that hold the electrons in our DFT code. If that leaves no O or no metal, the most changed one is added, which is that within 4 Å whose 1s level the defect moves most, up or down. In, Ga and Zn count as bonded to O within 2.65, 2.35 and 2.5 Å, and to H within 2.45, 2.2 and 2.25, and H to O within 1.3.", "film's_making": "The film is modelled by 8 cubic, periodic and stoichiometric cells of 168 atoms, with no surface and no hydrogen of their own. A learned potential cooled each from a melt, at 10 K/ps from 1,900 to 700 K, at no pressure. r²SCAN relaxed the cells to zero pressure, though a cube keeps a shear stress of about 1 GPa, and aged them: it put a vacancy (neutral, and +2) or a proton at each O, or a hydride beside each metal atom, relaxed, undid that and relaxed again, and kept any form that was over 0.04 eV lower with no O–O or metal–metal bond. A wider search can still find lower ones. A sputtered or ALD film isn't made so, and its structure may differ.", "known_errors": "An initial-state shift can have the wrong sign beside a defect: in our first 450 or so defects, r²SCAN's hole added 0.4 to 1.0 eV at a hydroxyl, and took 0.3 to 1.0 eV from a metal with trapped electrons, 0.2 ± 0.1 from a hydride's metal and 0.1 ± 0.2 from an O beside a vacancy. Beside a charged defect that was alone, with no free carriers, the shifts would be roughly 0.2 eV higher for each positive charge and lower for each negative one, which can be 100% of them, and that isn't added. The few drawn atoms leave the zero of the shifts with a hole unsure by about 0.04 eV, or 8% of a shift of 0.5 eV. In five defects' cells, a cutoff of 600 eV or four k-points moved r²SCAN's shifts by at most 0.01 eV, or 2% of their mean size. Between gases, such shifts were within about 5% of those of PySCF with all electrons, though each metal had only two or three gases. No larger cell was tried, and no second code has repeated a film.", "lab_check": "Against hydroxyls' measured O 1s shifts in eight crystalline hydroxides and oxyhydroxides, r²SCAN's were 14% (0.16 eV) off on average, mostly too small, which passes our bar of 25%. LAK's and HSE06's were 12% off. In amorphous InGaZnO₄, ZnGa₂O₄ and ZnAl₂O₄, seven separations of O 1s from a metal's line, less the same in that metal's own oxide, were 92% (0.23 eV) off in r²SCAN, which misses that bar, though the sources themselves scatter by 0.1 to 0.3 eV. The shifts of metal–metal bonds in GaSe and InSe had the right sign and were 33% too small, but are too few for a test. No shift at a vacancy or a hydride was checked.", "series": "XPS shifts: added H atoms in amorphous In–Ga–Zn oxide (In:Ga:Zn = 2:2:1)", "cell": {"name": "cell 3, site 73", "atoms_with_no_defect": "In28 Ga28 Zn14 O98", "side_Å": 12.84, "film's_density_g/cm³": 5.88}, "charge": "+1", "hydrogen_is": "a hydroxyl", "atoms_within_4_Å_of_the_defect_or_described_below,_by_their_numbers_in_this_cell,_xyz_in_Å": "H 168: 0.00 0.00 0.00; O 136: -0.32 -0.68 -0.64; O 132: -0.72 1.14 1.04; In 23: -2.22 -0.32 0.49; Ga 41: -0.69 2.50 -0.22; In 24: 1.06 -2.35 -0.50; O 129: 1.00 -1.80 1.68; In 4: 0.27 0.06 -2.72; O 106: -0.68 1.87 -1.96; Ga 49: 2.43 -0.51 1.54; O 73: 2.87 -1.37 -0.12; O 89: 2.17 1.39 -2.00; O 97: 1.40 -1.71 -2.53; O 114: 1.67 0.66 2.94; In 21: -0.41 1.19 3.26; O 163: 3.22 1.07 0.84; O 133: -2.24 -2.33 1.37; O 101: -3.35 1.43 -0.35; O 159: 0.83 3.58 -0.10; O 121: -1.36 -1.19 -3.25; O 126: -0.59 -3.61 -0.82; In 22: 2.74 2.70 -0.48; O 130: -3.59 -1.12 -1.07", "atoms": [{"line": "O 1s of atom 136", "is": "a hydroxyl's O", "neighbours_(and_how_many_O_each_metal_has)": "In at 2.17 Å (6 O), In at 2.24 Å (6 O), In at 2.28 Å (6 O); H at 0.988 Å", "from_the_defect_Å": 0.99, "in_the_perfect_film": "In at 2.11 Å (6 O), In at 2.16 Å (6 O), In at 2.27 Å (6 O), In at 2.39 Å (6 O)", "moved_from_there_Å": 0.85, "initial-state_shift_in_r²SCAN_eV": 0.56, "of_which_the_change_from_the_perfect_film_eV": 0.8, "shift_with_the_hole_eV": {"r²SCAN": 1.21, "LAK": 1.33, "HSE06": 1.22}}, {"line": "In 3d of atom 23", "is": "the most changed metal within 4 Å", "neighbours": "O at 2.17, 2.19, 2.22, 2.24, 2.24 and 2.25 Å; nearest metal Ga at 2.93 Å", "from_the_defect_Å": 2.3, "in_the_perfect_film": "O at 2.11, 2.11, 2.20, 2.29, 2.31 and 2.35 Å; nearest metal Ga at 2.97 Å", "moved_from_there_Å": 0.13, "initial-state_shift_in_r²SCAN_eV": 0.4, "of_which_the_change_from_the_perfect_film_eV": 0.26, "shift_with_the_hole_eV": {"r²SCAN": 0.4, "LAK": 0.41, "HSE06": 0.42}}], "other_atoms_within_4_Å": {"columns": "the atom (and its neighbours), its distance from the defect in Å, its initial-state shift in r²SCAN, and the change in that from the perfect film, in eV", "rows": ["O 132 (In2Ga) 1.71 -0.04 0.03", "Ga 41 (4 O) 2.61 0.04 0.00", "In 24 (6 O) 2.63 -0.13 -0.11", "O 129 (InGa2) 2.66 0.01 -0.13", "In 4 (6 O) 2.73 -0.02 -0.24", "O 106 (InGa2) 2.79 -0.18 -0.17", "Ga 49 (5 O) 2.92 -0.23 -0.05", "O 73 (In2GaZn) 3.18 -0.36 -0.12", "O 89 (In2Ga) 3.26 -0.41 0.02", "O 97 (In2Ga) 3.36 -0.39 -0.44", "O 114 (InGa2Zn) 3.44 0.20 -0.01", "In 21 (6 O) 3.49 -0.06 0.00", "O 163 (In2GaZn) 3.49 -0.41 -0.02", "O 133 (InGaZn) 3.51 0.05 0.11", "O 101 (In2Ga, was In3Ga) 3.66 0.03 -0.02", "O 159 (In2GaZn) 3.67 0.16 0.07", "O 121 (In2Ga, was In3Ga) 3.72 -0.64 -0.65", "O 126 (In2GaZn, was InGaZn) 3.74 0.60 0.65", "In 22 (6 O) 3.88 -0.30 0.06", "O 130 (In3Ga) 3.91 0.45 0.15"]}, "initial-state_shifts_in_r²SCAN_of_the_cell's_97_O_other_than_a_hydroxyl's": {"mean_change_from_the_perfect_film_of_the_14_within_4_Å_eV": -0.04, "greatest_eV": {"here": 1.05, "at_the_same_sites_in_the_perfect_film": 0.97}, "number_over_+0.8_eV": {"here": 3, "at_the_same_sites_in_the_perfect_film": 1}}, "rough_addition_to_the_shifts_beside_the_defect_if_it_were_alone,_with_no_background_or_free_carriers,_as_a_point_charge_in_the_film's_calculated_static_permittivity_eV": 0.21, "mean_seconds_for_one_hole_on_16_vCPUs,_with_the_last_two_starting_from_r²SCAN's_orbitals": {"the start in PBEsol": 252, "r²SCAN": 430, "LAK": 518, "HSE06": 2829}, "run_times": ["r²SCAN ground state, with core levels and field gradients, in VASP, 2 runs (168 to 169 atoms): 775 to 794 s each on 16 vCPUs (AMD EPYC).", "single points with a core hole in r²SCAN, then LAK, then HSE06, in VASP, 2 runs (169 atoms): 3,621 to 4,445 s each on 16 vCPUs (AMD EPYC).", "LAK ground state, with core levels and field gradients, in VASP (169 atoms): 902 s on 16 vCPUs (AMD EPYC).", "HSE06 ground state, with core levels and field gradients, in VASP (169 atoms): 3,477 s on 16 vCPUs (Intel Xeon)."]}